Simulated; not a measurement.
{"formula": "EuSe", "space_group": "Fm-3m", "property": "a first look at the mean thermal expansion and, from orthorhombic up, each axis's", "method": {"name": "quasi-harmonic phonons in a learned potential, starting from the crystal as relaxed in r²SCAN+rVV10", "program": "the learned potential PET-OMat", "settings": {"potential": "PET-OMat"}, "run_in": "PET-OMat", "by_quantity": ["bulk modulus: PET-OMat, Reuss's bound at 300 K, on a structure that the potential relaxed and DFT didn't", "Grüneisen parameter, linear thermal expansion: PET-OMat, quasi-harmonic to first order, on a structure that the potential relaxed and DFT didn't, at 300 K", "heat capacity: PET-OMat, quasi-harmonic to first order, at constant pressure, on a structure that the potential relaxed and DFT didn't, at 300 K", "mean linear thermal expansion: PET-OMat, quasi-harmonic to first order, on a structure that the potential relaxed and DFT didn't"], "in_general": "The potential, not DFT, relaxes the crystal, whose phonons are calculated with it pulled and pushed. Grüneisen's relation gives the expansion, at the volume of 0 K. A potential's phonons can change erratically with strain. Which axis expands most is often wrong. The potential gives the forces and stresses. Our own scripts relax the crystal and take its compliance and force constants by finite differences, phonopy interpolates those, and the scripts sum over the modes.", "caveats": ["The ground state's runs didn't search the filling of the open d or f shell, so a state of lower energy, perhaps with a gap, may have been missed.", "This first-order formula was chosen here over the full quasi-harmonic one because it matched measured expansions better, and this crystal may have been among those compared."]}, "notes": ["Thermal expansion, quasi-harmonic to first order, in the learned potential PET-OMat, which learned PBE. The potential itself relaxed the crystal, to 28.76 Å³ per atom, and every value here is for that structure, which DFT didn't relax. The phonons are on a dense mesh, with the crystal pulled and pushed a little. It leaves out electrons, spins, defects, melting and other changes of phase, and any anharmonicity beyond the modes' shift with strain. PET-OMat takes no spins as input, and learned mostly from parallel ones."], "values": {"mean_linear_thermal_expansion_at_300_K_by_a_learned_potential_in_10⁻⁶/K": 17.4, "mean_linear_thermal_expansion_from_300_to_1000_K_by_a_learned_potential_in_10⁻⁶/K": 17.7, "mean_Grüneisen_parameter_at_300_K_by_a_learned_potential": 1.57, "thermal_pressure_coefficient_at_300_K_by_a_learned_potential_in_MPa/K": 2.2, "Reuss_bulk_modulus_at_300_K_by_a_learned_potential_in_GPa": "39.9 (and 43.0 at 0 K without vibrations)", "heat_capacity_at_constant_pressure_at_300_K_by_a_learned_potential_in_J/(K·mol_of_atoms)": 25.0, "thermal_expansion_along_a_at_300_K_by_a_learned_potential_in_10⁻⁶/K": 17.4, "thermal_expansion_along_b_at_300_K_by_a_learned_potential_in_10⁻⁶/K": 17.4, "thermal_expansion_along_c_at_300_K_by_a_learned_potential_in_10⁻⁶/K": 17.4}, "structure": {"cell": {"a": 6.078}, "sites": [["Eu", "4a", 0, 0, 0], ["Se", "4b", 0.5, 0.5, 0.5]], "relaxed_in": "r²SCAN+rVV10", "starting_structure": "a measured one from the Crystallography Open Database"}, "notes_on_the_results": {"notes": ["At 300 K the mean linear coefficient is 17.4 × 10⁻⁶/K. The mean coefficient is 14.4 at 100 K, 16.9 at 200 K, 17.6 at 400 K, 17.7 at 500 K, 17.8 at 700 K and 17.8 at 1000 K, and averages 17.7 from 300 to 1000 K. The modes and the stiffness are kept as at 0 K, so a real crystal's coefficient usually rises further when hot.", "At 300 K the coefficient is the mean Grüneisen parameter, 1.57, times the heat capacity, 1.40 J/(K cm³), over three times the bulk modulus, 42.2 GPa by Reuss's bound, all at the volume that zero-point motion gives at 0 K. The first two multiply to the thermal pressure coefficient, by which the pressure rises at fixed volume: 2.20 MPa/K.", "The lowest third of the modes, at 65 cm⁻¹ on average and with 82% of their kinetic energy on Eu, have a Grüneisen parameter of 1.24, and add 4.6 × 10⁻⁶/K to the mean coefficient. For the middle third (111 cm⁻¹, 51% on Eu) those are 1.66 and 6.1, and for the highest (139 cm⁻¹, 84% on Se) 1.83 and 6.7.", "Zero-point motion changes the static crystal's volume by +0.42%, and warming to 300 K by a further +1.23%. That takes the bulk modulus from the static crystal's 43.0 GPa to 39.9. The heat capacity at 300 K is 24.4 J/(K·mol of atoms) at constant volume, and 25.0 at constant pressure."]}, "run_times": {"this_calculation": ["The learned potential PET-OMat, relaxation (2 atoms): 9 s on 4 vCPUs (AMD EPYC).", "The learned potential PET-OMat, relaxation, and quasi-harmonic phonons in supercells (2-atom unit cell): 43 s on 4 vCPUs (AMD EPYC).", "Together these used 3.5 vCPU-minutes."]}}